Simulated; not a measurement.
{"material": "amorphous Si₅₂Al₂₈P₂₀ oxide", "nominal_atomic_percent": {"Al": 9.46, "O": 66.22, "P": 6.76, "Si": 17.57}, "how_its_cells_were_made": "The learned potential PET-MAD-S 1.6 cooled 6 melts of about 99 atoms (starting temperature 3800 to 4500 K) at 83 to 99 K/ps, with its pressure corrected to DFT's, to 45% of their starting temperature, and then to 300 K in a few ps. VASP, in r²SCAN+rVV10 without spin, then relaxed each glass's atoms and volume at 0 K. Springs kept the hot anions from pairing. So fast a quench leaves more disorder than a real glass has, and the composition may really crystallise or unmix.", "cell": "Number 2 of 6. One cell's values scatter about the glass's.", "atoms_in_the_cell": {"Al": 10, "O": 66, "P": 6, "Si": 18}, "structure": {"method": "A learned potential's quench, last relaxed in r²SCAN+rVV10 by our DFT code.", "cubic_cell_side_angstrom": 11.377, "positions_angstrom": {"Al": [[1.48, 8.76, 3.54], [4.85, 4.69, 4.6], [8.79, 0.28, 9.33], [10.55, 10.31, 7.06], [2.36, 11.28, 7.03], [10.94, 1.12, 5.67], [1.8, 2.42, 10.02], [3.24, 6.53, 10.73], [8.21, 5.43, 9.09], [8.86, 9.72, 5.07]], "O": [[7.26, 5.76, 1.56], [10.88, 10.64, 0.05], [0.75, 8.9, 9.71], [8.6, 6.66, 7.94], [7.54, 2.89, 6.77], [3.03, 9.48, 3.31], [4.91, 5.4, 2.95], [6.06, 5.52, 5.5], [1.3, 0.86, 10.62], [9.49, 8.64, 3.91], [0.13, 1.35, 4.0], [10.39, 3.98, 10.69], [4.13, 5.34, 9.87], [11.18, 6.36, 6.29], [0.62, 10.29, 3.87], [8.97, 9.13, 6.8], [4.1, 6.71, 0.92], [3.22, 10.5, 5.76], [0.25, 4.3, 4.87], [4.43, 7.64, 5.42], [7.55, 3.88, 3.66], [8.05, 10.67, 10.56], [8.98, 3.69, 1.5], [4.97, 11.19, 3.82], [9.63, 8.59, 10.35], [10.26, 10.6, 8.82], [3.09, 8.08, 9.87], [6.13, 0.82, 5.94], [3.29, 5.27, 5.16], [9.59, 1.75, 9.65], [8.54, 5.94, 10.7], [5.59, 1.72, 8.28], [3.49, 2.28, 9.53], [1.79, 7.65, 5.17], [0.55, 2.93, 8.88], [0.12, 4.46, 1.58], [0.64, 0.24, 6.79], [6.38, 3.12, 1.83], [2.49, 9.98, 8.29], [10.06, 6.12, 4.01], [7.01, 1.37, 3.56], [0.34, 7.78, 2.74], [1.06, 0.3, 1.85], [6.76, 7.94, 6.51], [4.38, 3.78, 7.71], [7.85, 0.48, 7.92], [9.43, 7.12, 1.65], [7.39, 8.72, 8.96], [3.29, 1.46, 7.22], [7.35, 10.3, 4.51], [6.61, 4.77, 8.92], [1.77, 7.51, 7.87], [2.49, 0.63, 3.78], [3.05, 7.0, 3.18], [0.18, 9.01, 6.61], [9.3, 4.77, 5.86], [4.93, 6.4, 7.68], [5.22, 3.01, 4.19], [1.67, 6.02, 11.26], [9.36, 4.03, 8.38], [2.7, 4.86, 1.99], [10.73, 1.88, 0.89], [9.84, 11.11, 5.63], [10.13, 2.36, 6.51], [1.88, 3.37, 0.05], [7.43, 8.16, 0.23]], "P": [[2.07, 8.67, 8.92], [4.15, 2.3, 8.17], [3.74, 5.98, 2.19], [10.63, 5.31, 5.19], [1.04, 0.3, 3.38], [6.47, 2.77, 3.36]], "Si": [[6.84, 1.47, 7.23], [6.37, 0.12, 4.52], [7.97, 8.08, 7.58], [10.41, 3.08, 9.36], [0.29, 0.64, 0.43], [10.17, 7.48, 3.04], [3.19, 6.82, 4.82], [8.21, 6.77, 0.65], [10.44, 3.48, 0.84], [7.62, 4.28, 2.01], [8.04, 9.07, 10.41], [1.53, 4.71, 0.8], [5.07, 5.08, 8.61], [10.77, 9.69, 10.12], [0.81, 7.6, 6.52], [5.6, 6.85, 6.27], [9.06, 3.47, 6.81], [3.49, 10.72, 4.21]]}}, "density": {"method": "The volume that VASP's r²SCAN+rVV10 gave after the learned potential's quench.", "known_error": "It was 4% from the measured density (root mean square) in 45 oxide glasses and dense films.", "g_per_cm3": 2.27}, "thermal_conductivity": {"method": "Calculated by the harmonic theory of Allen and Feldman, in r²SCAN+rVV10 without spin, by our plane-wave PAW DFT code. That relaxed the cell's atoms again at its volume, to 0.003 eV/Å, and found its force constants by perturbation theory, at 500 eV and Γ. They were interpolated to 4×4×4 wavevectors, with the long-ranged forces of the Born charges. A mode's diffusivity sums its couplings to the others by the heat flux, and we gave that sum's delta function a Gaussian's standard deviation of 1.5 meV, which is four spacings of the lower half of the modes. The modes have Bose–Einstein statistics, and the structure is frozen at every temperature. Anharmonicity, the long free paths of sound waves, any electrons' heat and a film's interfaces are left out.", "known_error": "It usually reads low, and it failed its check on films. For about 55 bulk oxide glasses at room temperature, it gave a median 0.8 of the measured value, and 0.65 to 1.1 for eight in ten. About a quarter of those were measured as diffusivities, which we multiplied by our own heat capacities. For 19 oxide and nitride films the median was 0.8 too, but that range was 0.5 to 1.6, and it predicted the changes between one laboratory's films no better than assuming none. In–Zn and In–Ga–Zn oxides read 0.45 to 0.75, and no oxide of Hf or Zr could be checked. Other temperatures are nearly unchecked, and the cold values can be much lower still, as Si₃N₄'s was at 100 K.", "at_300_k_w_per_m_k": 0.778, "along_x_y_and_z_at_300_k_w_per_m_k": [0.763, 0.753, 0.818], "by_temperature_w_per_m_k": {"100 K": 0.378, "150 K": 0.529, "200 K": 0.637, "250 K": 0.717, "300 K": 0.778, "400 K": 0.863, "500 K": 0.918, "600 K": 0.954}}, "dielectric_response": {"method": "Perturbation theory in r²SCAN+rVV10 by our DFT code, on a shifted 2×2×2 mesh, with the ions' part from the harmonic modes at Γ. One soft mode can dominate that part in a cell.", "known_error": "These weren't themselves checked against measurements. In 356 oxide cells both constants were a median 2% above those of a method in VASP, whose static constant erred by about 25% against measured oxides. That one was 1.6 to 1.8 times too high for five of nine films with much La or Zr, and only 0.4 to 0.6 of the four highest measured constants, those of Nb₂O₅, SrTa₂O₆, LaLuO₃ and a bismuth borate.", "electronic_dielectric_constant": 2.17, "static_dielectric_constant": 4.2, "mean_born_charges_e": {"Al": 2.67, "O": -1.57, "P": 3.42, "Si": 3.13}}, "run_times": ["r²SCAN+rVV10 relaxation, perturbation theory with a field and Allen–Feldman sums in our DFT code (100 atoms): 446 s on 16 vCPUs (AMD EPYC)."]}